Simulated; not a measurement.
{"formula": "CoSi2", "space_group": "Fm-3m", "property": "relaxed structure and ground state", "method": {"name": "vdW-DF2", "program": "VASP 6.6.1", "in_general": "The crystal is relaxed with density functional theory in VASP, a plane-wave PAW code, using vdW-DF2, a nonlocal van der Waals functional, with spin. DFT starts from a learned potential's guess (PET-MAD or PET-OMat) where that lies near the starting structure, and from the starting structure too where the guess goes far. A few collinear magnetic orders are tried wherever a moment survives, and the relaxation keeps the starting symmetry unless such an order lowers it. All this is at 0 K, for perfectly ordered crystals, without zero-point energy, spin–orbit coupling or a Hubbard U. VASP gives the energies, forces and stresses, and our own optimiser moves the atoms and the cell, with the stress corrected for the finite cutoff."}, "structure": {"cell": {"a": 5.473}, "sites": [["Co", "4a", 0, 0, 0], ["Si", "8c", 0.25, 0.25, 0.25]], "relaxed_in": "vdW-DF2", "starting_structure": "a measured one from the Crystallography Open Database", "before_relaxation": {"space_group": "Fm-3m", "cell": {"a": 5.365}, "sites": [["Co", "4a", 0, 0, 0], ["Si", "8c", 0.25, 0.25, 0.25]]}}, "values": {"volume_Å3_per_atom": 13.66, "density_g_per_cm3": 4.66, "formation_energy_eV_per_atom": -0.116, "band_gap_eV": 0.0, "magnetic_order": "none"}, "measured": ["Measured at an unlisted temperature: a = 5.365 Å (Comptes Rendus Hebdomadaires des Seances de l'Academie des Sciences 231, 626, 1950; COD 1008148). The relaxed volume is 6.2% larger."], "notes_on_the_results": {"notes": ["Relaxed CoSi₂: space group Fm-3m, 3 atoms in the primitive cell, 13.66 Å³ per atom, 4.66 g/cm³", "Neighbours: Co has 8 Si at 2.37 Å [cube]. Si has 4 Co at 2.37 Å and 6 Si at 2.74 Å. The shortest Co–Co distance is 3.87 Å.", "Formation energy: −0.116 eV per atom, from ferromagnetic hcp Co (space group P6_3/mmc) and Si (space group Fd-3m).", "Magnetism: no moments. No lower state came from starting with parallel spins.", "Band gap (vdW-DF2): none, so it is a metal. The density of states at the Fermi level, averaged over about 0.1 eV, is 0.40 per eV per atom."]}, "run_times": {"this_calculation": ["VASP, vdW-DF2 single point, 4 runs (3 atoms, light settings): from 13 s (8×8×8 k-mesh) to 25 s (8×8×8 k-mesh, spin-polarised) on 16 vCPUs, summing to 72 s.", "The learned potential PET-OMat, finite-difference Hessian to precondition DFT's relaxation, 2 runs (3 atoms): 9 to 10 s each on 4 vCPUs (AMD EPYC).", "VASP, vdW-DF2 relaxation, 2 runs (3 atoms, 3 steps): 34 s (8×8×8 k-mesh) and 54 s (14×14×14 k-mesh) on 16 vCPUs (AMD EPYC).", "VASP, vdW-DF2 single point with band energies (3 atoms, 10×10×10 k-mesh, bands at 108 k-points): 31 s on 16 vCPUs (Intel Xeon).", "Together these used 52 vCPU-minutes."]}}